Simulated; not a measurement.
{"formula": "Ca2HfRh5Si2", "space_group": "P4/mbm", "property": "electric field gradients and quadrupole couplings", "method": {"name": "r²SCAN", "program": "dft", "known_error": "In our tests on 74 crystals, 83 quadrupole couplings of various elements lay typically 10% from the measured ones, and within 25% four times in five, though small ones can be far off."}, "notes": ["The gradients are for atoms at rest. Vzz is the tensor's principal value of largest size. A coupling is the size of eQVzz/h, for the isotope's tabulated quadrupole moment Q (Stone, IAEA, INDC(NDS)-0833, 2021). A site's number counts its element's sites in the structure's order.", "Spin–orbit coupling is left out, which can move the gradients at and beside Hf. In our tests it moved some heavy elements' by next to nothing, and Bi's in Bi₂Se₃ by over half."], "caution": "Some of these results are doubtful; see the notes after them.", "values": {"sites": {"Ca": {"Vzz_1e21_V_per_m2": 2.44, "asymmetry": 0.62, "Vzz_axis": "along c", "isotope": "43Ca", "quadrupole_coupling_size_MHz": 2.41, "highest_NQR_line_MHz": 0.495}, "Hf": {"Vzz_1e21_V_per_m2": -1.29, "asymmetry": 0.0, "isotope": "177Hf", "quadrupole_coupling_size_MHz": 105, "highest_NQR_line_MHz": 22.4}, "Rh1": {"Vzz_1e21_V_per_m2": -4.58, "asymmetry": 0.4}, "Rh2": {"Vzz_1e21_V_per_m2": -4.23, "asymmetry": 0.85}, "Si": {"Vzz_1e21_V_per_m2": -0.93, "asymmetry": 0.28}}}, "structure": {"cell": {"a": 9.996, "c": 3.318}, "sites": [["Ca", "4g", 0.174, 0.674, 0], ["Hf", "2a", 0, 0, 0], ["Rh", "2c", 0, 0.5, 0.5], ["Rh", "8j", 0.069, 0.2146, 0.5], ["Si", "4g", 0.3765, 0.8765, 0]], "relaxed_in": "r²SCAN", "starting_structure": "a calculated one from the Alexandria database"}, "ground_state": {"method": "r²SCAN", "program": "dft", "energy_above_hull_meV_per_atom": 30, "magnetic_order": "none"}, "notes_on_the_results": {"notes": ["At Hf, Rh1, Rh2 and Si, a coarser mesh of k-points may change the gradient by up to a quarter, or by 0.04 × 10²¹ V/m² where it is small.", "Where the asymmetry is near 1, Vzz's sign and axis say little."]}, "run_times": {"this_property": ["r²SCAN single point with electric field gradients, 2 runs (20 atoms): 18 s (288 k-points) and 22 s (600 k-points) on 16 vCPUs."]}}